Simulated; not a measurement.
{"formula": "CePd2Ga3", "space_group": "P6/mmm", "property": "plasma frequency and Fermi velocity", "method": {"name": "r²SCAN", "program": "The DFT code and BoltzTraP2 26.3.1", "known_error": "In our tests on 28 metals, its plasma frequencies missed the measured ones by 13% in the median and were mostly too high, most of all in the magnets Fe and FeSn, at 1.7 and 2.6 times the measured."}, "notes": ["BoltzTraP2 interpolated the bands from 8092 irreducible k-points. The sums over the Fermi surface are at 300 K, without spin–orbit coupling. The plasma frequency is Drude's, unscreened. All electrons are taken to have one mean free path λ, which isn't calculated. Correlations that make electrons heavier are left out.", "These are the figures of the magnetic order that is given, and can change much with that order.", "Where Ce's 4f states lie at the Fermi level, their correlation can make the real velocity and plasma frequency far lower.", "The remaining notes are on the crystal's structure and ground state.", "r²SCAN leaves the 4f electron of trivalent Ce at the Fermi level, which can make an insulator a metal. A partly filled 4f shell has several states in r²SCAN, and a calculation can end in one that is up to 0.1 eV per atom above the lowest.", "r²SCAN can give a metal moments that are too large, or that the real one lacks, and can choose the wrong order."], "caution": "The crystal's structure or ground state is in some doubt; see the notes after the results.", "structure": {"cell": {"a": 5.382, "c": 4.29}, "sites": [["Ce", "1a", 0, 0, 0], ["Pd", "2c", "1/3", "2/3", 0], ["Ga", "3g", 0.5, 0, 0.5]], "relaxed_in": "r²SCAN", "starting_structure": "a measured one from the Crystallography Open Database"}, "values": {"plasma_frequency_eV": 4.29, "rms_fermi_velocity_1e5_m_per_s": 4.79, "resistivity_times_mean_free_path_1e-16_ohm_m2": 14.8, "lowest_plasma_frequency_eV": 4.2, "highest_plasma_frequency_eV": 4.47, "resistivity_times_mean_free_path_along_best_axis_1e-16_ohm_m2": 14.0, "resistivity_times_mean_free_path_along_worst_axis_1e-16_ohm_m2": 16.8}, "ground_state": {"method": "r²SCAN", "program": "dft", "energy_above_hull_meV_per_atom": 13, "magnetic_order": "antiferromagnetic", "kind_of_order_is_decided_in_this_method": false}, "notes_on_the_results": {"notes": ["The plasma frequency is 4.20 eV in the ab plane and 4.47 along c, with a root mean square of 4.29. On their own k-mesh, these sums have 0.55 states per eV and atom at the Fermi level.", "The resistivity times λ is 14.0 × 10⁻¹⁶ Ω m² in the ab plane and 16.8 along c, with a harmonic mean of 14.8.", "The remaining notes are on the crystal's structure and ground state.", "The magnetic order is undecided, since the lowest states are too close to rank with confidence."]}, "run_times": {"this_property": ["r²SCAN single point with band energies, 28 runs (12 atoms, 500 k-points, spin-polarised): from 60 s (bands at 320 k-points) to 3.7 min (bands at 623 k-points) on 16 vCPUs (AMD EPYC), summing to 56 min.", "BoltzTraP2, band interpolation and Boltzmann transport, 5 runs (12 atoms, 16 bands): from 6 s (71 irreducible k-points) to 45 s (2,902 irreducible k-points) on 4 vCPUs (AMD EPYC), summing to 79 s.", "BoltzTraP2, band interpolation and Boltzmann transport (12 atoms, 16 bands, 8,092 irreducible k-points): 3.4 min on 32 vCPUs (AMD EPYC).", "Together these used 17 vCPU-hours."]}}